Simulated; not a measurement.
{"material": "amorphous SiO₂/largely crystalline HfO₂ with an oxide layer of 75% Al and 25% Nb", "family": "dipole layers between amorphous silica and largely crystalline hafnia", "design": {"dopant": "Nb", "codopant": "Al", "share": 75}, "added_cations_1e14_per_cm2": {"Al": 5.44, "Nb": 1.81}, "method": "Learned potentials made this structure. NEP89 quenched the two films, and PET-MAD relaxed them, and then, with every mass set to 25 u, melted the middle of the stack at 5000 K, held it at 3200 K for 4.5 ps, cooled it to 1400 K in 9 ps and then to 100 K, and relaxed it. r²SCAN at 500 eV (PAW, Γ point, dipole correction) then relaxed it for up to 12 steps, towards 0.12 eV/Å. Atoms tagged 0 stayed where the potentials put them, and those tagged 2 moved as one body. The undoped stacks' and crystalline oxides' values were calculated beforehand in the DFT code, with the same PAW files. A threshold shift is the vacuum step of a blank, which is the same stack with a layer of HfO₂, less this stack's.", "check_against_measurements": "This method missed its check: for six elements, differences between mean shifts were 0.32 V off, where 0.25 was allowed and predicting no change gives 0.44. That supports a large change's direction, and not its size. The other quantities are unchecked. Measured with Al alone, in other stacks: +40 mV for each 10¹⁴/cm² (Suarez-Segovia et al., IEEE Electron Device Letters), and +0.12 V for 0.56 nm of its oxide (Zheng et al., IEEE Transactions on Electron Devices, 2022). No measured shift was compared for Nb.", "limits": "There is no silicon channel, gate metal or fixed charge, and the layer was put at the interface by hand. The potentials have no explicit long-range electrostatics. PET-MAD's energies favour large dipoles more than r²SCAN's do, so it probably exaggerates differences between layers. The slab's free faces can set its gap. The melt's height is fixed by an assumed volume for each oxide, which the added thickness mostly repeats.", "note": "This is one small glass. Its step scatters from glass to glass by 0.6 to 1.2 V, depending on the layer, so only the mean of many is a prediction. A state's shares are as the DFT code divides it among the atoms, and another division would give other shares.", "zero_of_the_shifts": "The blank only adds HfO₂ to HfO₂, which should shift nothing, yet its vacuum step lies 0.26 ± 0.05 V from that of the stack with no layer, for an unknown cause. So the zero of these shifts is unsure by about that much, and those from the blank were mostly more negative than the measured ones.", "threshold_shift_of_all_cells_V": {"mean": 0.291, "standard_error": 0.074, "cells": 128, "mean_from_the_stack_with_no_layer": 0.556}, "r2SCAN": {"vacuum_step_hafnia_less_silica_eV": -1.831, "slab_gap_eV": 2.774, "highest_filled_state_shares": {"Si": 0.03, "O": 0.96, "Hf": 0.0, "Nb": 0.0, "Al": 0.01}, "lowest_empty_state_shares": {"Si": 0.01, "O": 0.33, "Hf": 0.06, "Nb": 0.58, "Al": 0.02}, "threshold_shift_V": 0.427, "largest_force_left_eV_per_angstrom": 0.071, "dopants": {"Al": {"effective_coordination_number": 4.15, "oxygen_bond_angstrom": 1.797, "share_of_its_oxygens_on_Si": 0.45, "share_of_its_oxygens_on_Hf": 0.41}, "Nb": {"effective_coordination_number": 4.29, "oxygen_bond_angstrom": 1.894, "share_of_its_oxygens_on_Si": 0.22, "share_of_its_oxygens_on_Hf": 0.67}}, "Si_O_Si_bridges": 40, "oxygens_on_one_Si": 17, "O_O_bonds": 0}, "structure_from_the_learned_potentials": {"cell_angstrom": [10.5, 10.5, 29.0], "elements": "Si O Si O O Si Si O Si O O O O Si O Si O O O O Si O Si O O Si Si Si O O O O Si O O Si O O O Si O O O Si O Si O O O O O O O Si Si O O O O O O O Si Si Si O Si O O Si O O O Hf O O O Hf Hf O Hf O O O O O O O O O O Hf O O O Hf O O O Hf O O O O O Hf O O O Hf O Hf O Hf Hf O Hf O O O O O Hf Hf O Hf Hf O O O Hf O Hf Hf O O Hf O O O Hf O Hf Hf Nb O Al O O O O O Al O Al O O O Nb O Al O Al O Al O", "tags": "0000110001101111111110100001111010101101010011010100110011100000000011001221112122121221222111111121221122212212212212111222111122122112212221111111111111111111111111", "positions_angstrom": [[4.75, 7.036, 8.73], [2.42, 5.132, 5.985], [0.911, 1.338, 6.25], [9.968, 1.146, 5.48], [8.354, 2.668, 11.43], [7.261, 5.589, 9.414], [4.015, 5.354, 6.362], [6.361, 6.863, 8.94], [9.177, 10.267, 5.914], [10.044, 7.446, 9.587], [5.562, 0.926, 12.246], [8.077, 5.046, 8.083], [0.611, 5.344, 17.462], [4.334, 0.747, 11.242], [6.197, 4.701, 10.327], [9.903, 6.19, 10.613], [2.859, 4.342, 10.372], [7.876, 9.816, 14.355], [4.628, 0.829, 9.632], [1.777, 8.793, 9.933], [1.695, 4.852, 9.39], [4.184, 5.686, 7.971], [2.999, 8.423, 10.94], [8.884, 2.545, 8.195], [4.571, 6.675, 5.574], [6.017, 2.934, 6.337], [1.333, 4.062, 6.578], [8.244, 3.297, 12.895], [2.553, 7.726, 12.424], [5.596, 6.716, 14.984], [3.671, 9.774, 11.459], [9.097, 10.41, 7.554], [9.458, 0.415, 17.68], [2.568, 8.235, 5.593], [3.178, 1.856, 11.481], [8.727, 3.839, 7.222], [8.06, 0.0, 11.861], [7.146, 1.191, 9.678], [7.56, 3.459, 6.133], [8.687, 8.472, 14.51], [10.188, 4.301, 6.585], [7.106, 4.599, 12.931], [1.618, 2.688, 5.744], [0.97, 7.788, 8.946], [1.858, 6.413, 8.96], [8.284, 1.144, 10.805], [4.386, 8.223, 7.67], [9.642, 1.3, 19.129], [6.209, 0.022, 7.589], [9.686, 0.857, 10.007], [0.701, 8.116, 7.411], [10.209, 9.089, 5.393], [0.206, 4.856, 10.073], [3.113, 3.449, 11.705], [6.171, 10.5, 5.959], [0.667, 1.459, 7.849], [8.324, 5.904, 10.589], [4.591, 3.879, 12.266], [4.066, 7.473, 10.148], [5.818, 1.536, 5.498], [7.659, 10.104, 5.383], [1.819, 3.884, 8.1], [4.148, 8.184, 6.048], [5.887, 1.155, 8.699], [1.2, 8.951, 6.107], [4.926, 4.071, 5.945], [9.696, 1.158, 8.439], [5.078, 9.391, 5.458], [10.477, 6.604, 12.032], [5.778, 4.89, 11.888], [1.77, 10.483, 6.119], [5.759, 2.565, 7.908], [1.283, 7.587, 19.887], [4.283, 2.495, 23.192], [0.283, 9.499, 21.604], [6.764, 4.156, 19.978], [5.85, 6.272, 17.561], [4.232, 0.399, 16.781], [6.949, 7.745, 22.09], [10.402, 8.585, 14.214], [4.286, 5.994, 23.191], [3.14, 0.746, 23.614], [1.763, 0.735, 19.994], [5.582, 7.744, 23.562], [3.365, 5.641, 16.42], [0.285, 5.997, 21.604], [5.533, 9.498, 21.606], [8.562, 5.4, 15.822], [0.33, 4.245, 23.559], [8.059, 2.495, 21.801], [8.061, 5.995, 21.799], [5.177, 2.482, 19.544], [6.849, 1.344, 19.85], [1.286, 2.317, 17.641], [6.328, 4.164, 15.424], [5.27, 6.09, 19.541], [6.29, 2.938, 17.75], [4.218, 1.021, 18.624], [8.389, 4.245, 23.612], [0.258, 5.73, 19.525], [5.53, 2.496, 21.605], [3.141, 7.746, 23.613], [3.848, 7.294, 18.919], [9.076, 6.779, 18.477], [0.28, 2.494, 21.601], [9.535, 2.494, 23.188], [3.139, 4.246, 23.617], [8.512, 1.855, 17.152], [5.581, 4.244, 23.561], [9.537, 9.494, 23.192], [9.624, 3.983, 19.404], [9.534, 5.994, 23.189], [0.333, 0.746, 23.561], [8.052, 2.728, 19.03], [1.698, 4.245, 22.088], [2.811, 9.496, 21.802], [4.895, 4.317, 16.858], [5.533, 5.995, 21.604], [5.777, 0.882, 15.671], [8.606, 8.104, 16.2], [1.615, 4.325, 19.972], [8.391, 0.747, 23.616], [4.285, 9.496, 23.191], [6.948, 0.745, 22.09], [2.871, 9.257, 17.43], [1.908, 9.368, 19.241], [7.246, 8.291, 17.982], [3.832, 2.675, 16.421], [2.808, 2.496, 21.803], [2.812, 5.994, 21.802], [7.097, 2.263, 15.778], [5.581, 0.747, 23.563], [1.698, 0.745, 22.087], [4.182, 7.545, 16.913], [5.283, 6.368, 12.344], [8.06, 9.496, 21.808], [1.7, 7.745, 22.088], [0.388, 9.782, 18.074], [8.391, 7.742, 23.616], [0.332, 7.747, 23.56], [6.947, 4.245, 22.088], [6.705, 7.606, 19.789], [1.076, 9.518, 16.043], [0.77, 2.485, 19.447], [4.612, 7.653, 13.648], [8.243, 9.902, 18.122], [1.69, 5.436, 15.997], [5.605, 9.073, 13.342], [9.585, 3.927, 13.466], [1.918, 3.76, 12.685], [7.665, 2.143, 13.885], [2.401, 0.627, 15.713], [7.179, 5.722, 14.604], [3.391, 8.205, 15.068], [0.736, 4.284, 13.76], [8.081, 7.118, 13.892], [10.034, 0.222, 16.125], [4.376, 4.302, 18.896], [9.679, 6.534, 16.74], [5.544, 9.052, 17.165], [2.105, 2.363, 16.141], [1.073, 5.966, 14.379], [0.901, 7.35, 13.252], [0.871, 7.515, 16.419], [6.823, 10.48, 13.079], [1.414, 3.748, 15.339]]}, "structure_after_r2SCAN": {"cell_angstrom": [10.5, 10.5, 29.0], "elements": "Si O Si O O Si Si O Si O O O O Si O Si O O O O Si O Si O O Si Si Si O O O O Si O O Si O O O Si O O O Si O Si O O O O O O O Si Si O O O O O O O Si Si Si O Si O O Si O O O Hf O O O Hf Hf O Hf O O O O O O O O O O Hf O O O Hf O O O Hf O O O O O Hf O O O Hf O Hf O Hf Hf O Hf O O O O O Hf Hf O Hf Hf O O O Hf O Hf Hf O O Hf O O O Hf O Hf Hf Nb O Al O O O O O Al O Al O O O Nb O Al O Al O Al O", "tags": "0000110001101111111110100001111010101101010011010100110011100000000011001221112122121221222111111121221122212212212212111222111122122112212221111111111111111111111111", "positions_angstrom": [[4.75, 7.036, 8.73], [2.42, 5.132, 5.985], [0.911, 1.338, 6.25], [9.968, 1.146, 5.48], [8.347, 2.565, 11.475], [7.263, 5.586, 9.402], [4.015, 5.354, 6.362], [6.361, 6.863, 8.94], [9.177, 10.267, 5.914], [10.038, 7.429, 9.564], [5.552, 0.79, 12.267], [8.077, 5.046, 8.083], [0.536, 5.197, 17.488], [4.33, 0.669, 11.233], [6.229, 4.649, 10.296], [9.888, 6.178, 10.594], [2.833, 4.304, 10.398], [7.84, 9.648, 14.291], [4.644, 0.778, 9.633], [1.773, 8.783, 9.938], [1.687, 4.838, 9.398], [4.184, 5.686, 7.971], [2.989, 8.375, 10.935], [8.884, 2.545, 8.195], [4.571, 6.675, 5.574], [6.017, 2.934, 6.337], [1.333, 4.062, 6.578], [8.322, 3.243, 12.915], [2.549, 7.643, 12.397], [5.567, 6.601, 14.992], [3.648, 9.718, 11.464], [9.097, 10.41, 7.554], [9.394, 0.186, 17.682], [2.568, 8.235, 5.593], [3.152, 1.761, 11.434], [8.727, 3.839, 7.222], [8.039, -0.131, 11.797], [7.145, 1.194, 9.678], [7.56, 3.459, 6.133], [8.675, 8.32, 14.496], [10.188, 4.301, 6.585], [7.123, 4.493, 12.925], [1.618, 2.688, 5.744], [0.97, 7.788, 8.946], [1.857, 6.406, 8.985], [8.279, 1.071, 10.8], [4.386, 8.223, 7.67], [9.592, 1.093, 19.107], [6.209, 0.022, 7.589], [9.687, 0.829, 10.003], [0.701, 8.116, 7.411], [10.209, 9.089, 5.393], [0.19, 4.841, 10.062], [3.148, 3.35, 11.676], [6.171, 10.5, 5.959], [0.667, 1.459, 7.849], [8.309, 5.91, 10.588], [4.676, 3.669, 12.168], [4.071, 7.44, 10.156], [5.818, 1.536, 5.498], [7.659, 10.104, 5.383], [1.819, 3.884, 8.1], [4.148, 8.184, 6.048], [5.887, 1.155, 8.699], [1.2, 8.951, 6.107], [4.926, 4.071, 5.945], [9.696, 1.158, 8.439], [5.078, 9.391, 5.458], [10.454, 6.601, 12.008], [5.813, 4.748, 11.86], [1.77, 10.483, 6.119], [5.759, 2.565, 7.908], [1.199, 7.376, 19.895], [4.166, 2.278, 23.2], [0.166, 9.282, 21.612], [6.679, 3.926, 19.994], [5.787, 6.133, 17.592], [4.176, 0.26, 16.734], [6.832, 7.528, 22.097], [10.389, 8.451, 14.222], [4.169, 5.777, 23.199], [3.023, 0.529, 23.622], [1.69, 0.511, 19.999], [5.465, 7.526, 23.57], [3.328, 5.528, 16.441], [0.168, 5.78, 21.612], [5.416, 9.28, 21.613], [8.505, 5.232, 15.826], [0.213, 4.028, 23.566], [7.942, 2.278, 21.808], [7.944, 5.778, 21.806], [5.121, 2.32, 19.54], [6.769, 1.148, 19.848], [1.275, 2.169, 17.658], [6.255, 4.041, 15.416], [5.152, 5.932, 19.549], [6.254, 2.809, 17.739], [4.194, 0.87, 18.575], [8.272, 4.028, 23.62], [0.167, 5.519, 19.529], [5.414, 2.279, 21.613], [3.024, 7.529, 23.621], [3.768, 7.179, 18.933], [8.964, 6.585, 18.487], [0.163, 2.277, 21.609], [9.418, 2.277, 23.196], [3.022, 4.029, 23.624], [8.405, 1.597, 17.157], [5.464, 4.027, 23.569], [9.421, 9.277, 23.2], [9.55, 3.768, 19.401], [9.417, 5.777, 23.197], [0.216, 0.529, 23.569], [7.987, 2.51, 19.025], [1.581, 4.028, 22.096], [2.694, 9.279, 21.81], [4.831, 4.176, 16.847], [5.417, 5.778, 21.612], [5.721, 0.723, 15.614], [8.616, 7.965, 16.186], [1.524, 4.12, 19.99], [8.275, 0.53, 23.624], [4.168, 9.278, 23.198], [6.831, 0.528, 22.098], [2.824, 9.101, 17.41], [1.875, 9.141, 19.245], [7.174, 8.076, 18.03], [3.785, 2.531, 16.398], [2.692, 2.279, 21.811], [2.695, 5.777, 21.81], [7.032, 2.112, 15.779], [5.464, 0.53, 23.571], [1.581, 0.528, 22.094], [4.137, 7.426, 16.906], [5.22, 6.173, 12.368], [7.943, 9.279, 21.816], [1.583, 7.528, 22.095], [0.355, 9.55, 18.073], [8.274, 7.525, 23.623], [0.215, 7.53, 23.568], [6.83, 4.028, 22.095], [6.61, 7.418, 19.831], [1.053, 9.341, 16.046], [0.71, 2.271, 19.446], [4.565, 7.483, 13.631], [8.216, 9.655, 18.162], [1.633, 5.433, 16.013], [5.593, 8.85, 13.227], [9.681, 3.924, 13.357], [2.056, 3.659, 12.767], [7.835, 2.152, 14.002], [2.323, 0.496, 15.714], [7.126, 5.576, 14.61], [3.365, 8.106, 15.058], [0.819, 4.196, 13.763], [8.063, 6.957, 13.906], [9.996, 0.023, 16.144], [4.311, 4.141, 18.891], [9.593, 6.369, 16.758], [5.516, 8.892, 17.181], [2.047, 2.255, 16.135], [1.178, 5.876, 14.306], [0.914, 7.258, 13.228], [0.874, 7.28, 16.387], [6.785, 10.218, 12.973], [1.362, 3.682, 15.389]]}, "run_times": ["melt and quench of 2 cells with the learned potential PET-MAD, 64 runs (166 atoms): 2,433 to 7,485 s each on 4 vCPUs (AMD EPYC, Intel Xeon).", "r²SCAN relaxation, 128 runs (166 atoms): 93 to 1,123 s each on 16 vCPUs (AMD EPYC, Intel Xeon).", "HSE06 single point, 4 runs (166 atoms): 483 to 681 s each on 16 vCPUs (AMD EPYC)."]}